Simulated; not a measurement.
{"formula": "C7H8N2O3", "space_group": "Pnma", "property": "relaxed structure and formation energy", "method": {"name": "r²SCAN+rVV10", "program": "dft", "known_error": "On molecular and organic crystals with hydrogen in our tests, none with a Hubbard U, it put 14 formation energies 0.1 eV per atom below their measured enthalpies, and made volumes 5% too small, on average. Its competing phases and elements may have used any of our builds. Put on one zero, their energies agreed within 0.13 meV per atom in nine of ten, but about one magnetic run in fifty ended in another state."}, "notes": ["The hull is built from a list of measured and predicted phases of these elements, in the same method. Most of those were relaxed by a learned potential and then loosely by DFT, which in a few left the potential's cell as it was.", "The formation energy leaves out zero-point energy, which matters with so much hydrogen, and in our tests those of compounds rich in N–H bonds lay 0.06 to 0.19 eV per atom below their measured enthalpies.", "The cohesive energy is relative to free atoms, and not to free molecules.", "An organic compound can lie far above the hull and still keep, since its bonds change only over high barriers.", "The groups are judged by their atoms' distances, and leave out bonds to metals.", "A label such as C1 counts that element's sites, in the structure's order.", "The formation energy is relative to graphite, H₂ molecules, O₂ molecules and N₂ molecules.", "Our list of phases has no other structure of this formula, so none was compared."], "caution": "Some of these results are doubtful; see the notes after them.", "structure": {"cell": {"a": 15.892, "b": 6.192, "c": 7.07}, "sites": [["C", "4c", 0.0049, 0.25, 0.0988], ["C", "4c", 0.0138, 0.25, 0.2983], ["C", "4c", 0.2679, 0.25, 0.654], ["C", "4c", 0.3535, 0.25, 0.3805], ["C", "4c", 0.3604, 0.25, 0.1812], ["C", "4c", 0.4252, 0.25, 0.4883], ["C", "4c", 0.4377, 0.25, 0.0963], ["H", "4c", 0.0867, 0.25, 0.5343], ["H", "4c", 0.1423, 0.25, 0.3208], ["H", "4c", 0.2014, 0.25, 0.6887], ["H", "4c", 0.3033, 0.25, 0.097], ["H", "4c", 0.4233, 0.25, 0.6405], ["H", "4c", 0.443, 0.25, 0.9435], ["H", "8d", 0.2026, 0.6051, 0.213], ["O", "4c", 0.0634, 0.25, 0.804], ["O", "4c", 0.148, 0.25, 0.0454], ["O", "4c", 0.2743, 0.25, 0.4524], ["N", "4c", 0.0755, 0.25, 0.9778], ["N", "4c", 0.0873, 0.25, 0.3915]], "relaxed_in": "r²SCAN+rVV10", "before_relaxation": {"source": "a measured one from the Crystallography Open Database", "space_group": "Pnma", "cell": {"a": 16.026, "b": 6.362, "c": 7.148}, "sites": [["C", "4c", 0.0049, 0.25, 0.0986], ["C", "4c", 0.0141, 0.25, 0.2947], ["C", "4c", 0.2685, 0.25, 0.6523], ["C", "4c", 0.3548, 0.25, 0.3826], ["C", "4c", 0.3617, 0.25, 0.1848], ["C", "4c", 0.4258, 0.25, 0.4891], ["C", "4c", 0.4383, 0.25, 0.1012], ["H", "4c", 0.0833, 0.25, 0.501], ["H", "4c", 0.1341, 0.25, 0.331], ["H", "4c", 0.2143, 0.25, 0.674], ["H", "4c", 0.3116, 0.25, 0.106], ["H", "4c", 0.4232, 0.25, 0.627], ["H", "4c", 0.4413, 0.25, 0.961], ["H", "8d", 0.205, 0.6252, 0.2047], ["O", "4c", 0.0637, 0.25, 0.8055], ["O", "4c", 0.1474, 0.25, 0.0447], ["O", "4c", 0.2755, 0.25, 0.4526], ["N", "4c", 0.0758, 0.25, 0.9772], ["N", "4c", 0.0871, 0.25, 0.3885]]}}, "values": {"formation_energy_eV_per_atom": -0.192, "energy_above_hull_meV_per_atom": 372, "cohesive_energy_eV_per_atom": 4.73, "band_gap_eV": 1.58, "gap_is_direct": false, "least_direct_gap_eV": 1.64, "density_g_per_cm3": 1.61, "volume_Å3_per_atom": 8.7, "magnetic_order": "none", "covalent_groups_of_non_metals_per_formula_unit": {"C7H8N2O3": 1}, "dimensions_of_bonding": 0, "is_polar": false, "nearest_neighbours_Å": {"H–N": 1.01, "C–H": 1.08, "O–N": 1.24, "C–N": 1.34, "C–O": 1.36}, "neighbours": {"C1 and C2": "2 C at 1.41 to 1.42 Å and 1 N at 1.34 to 1.41 Å", "C3": "3 H (1 at 1.08 and 2 at 1.09 Å) and 1 O at 1.43 Å", "C4": "1 O at 1.36 Å and 2 C at 1.37 and 1.41 Å", "C5, C6 and C7": "1 H at 1.08 to 1.09 Å and 2 C at 1.37 to 1.42 Å (C–C–C 120 to 122°)", "H1 and H2": "1 N at 1.01 Å, facing 1 O at 1.94 to 1.95 Å (N–H···O 122 to 170°)", "H3, H4, H5, H6 and H7": "1 C at 1.08 to 1.09 Å", "O1 and O2": "1 N at 1.24 to 1.25 Å", "O3": "2 C at 1.36 and 1.43 Å (116° apart)", "N1": "2 O at 1.24 and 1.25 Å (121° apart) and 1 C at 1.41 Å", "N2": "2 H at 1.01 Å (120° apart) and 1 C at 1.34 Å"}, "lowest_mixture_of_other_formulas": [{"formula": "(NH4)2CO3·H2O", "space_group": "Pnma", "share_of_atoms": 0.425, "formation_energy_eV_per_atom": -0.855, "structure_is_from": "OQMD"}, {"formula": "C", "share_of_atoms": 0.3}, {"formula": "NH4CH2O2N", "space_group": "Ibam", "share_of_atoms": 0.275, "formation_energy_eV_per_atom": -0.731, "structure_is_from": "the Materials Project"}], "energy_above_that_mixture_meV_per_atom": 372}, "measured": ["Measured at 100 K: a = 16.026 Å, b = 6.362 Å and c = 7.148 Å (Acta Crystallographica E, 2007; COD 2212111). The relaxed volume is 4.5% smaller. In the measured cell, the relaxed fractional coordinates put every atom but H within 0.04 Å of its measured place, and every H within 0.25 Å. A measured place of H is often rough, above all where it was found with X-rays, which hardly see H and put it too near the atom that it is bonded to."], "notes_on_the_results": {"notes": ["DFT reaches this structure both by itself and after a learned potential has taken the relaxation's first steps. No distortion of lower symmetry was looked for, except any that an order of spins or orbitals brings, so the crystal may be unstable against one.", "The strongest bonds, judged by their lengths, form separate C₇H₈O₃N₂ groups, and the shortest contact between those is H–O at 1.94 Å. Between atoms other than H it is O–N at 2.94 Å.", "No moments survive from a start with parallel spins.", "The band gap is indirect, from Γ to the zone-boundary point k = (0, 0.5, 0.5). The least direct gap lies at Γ. Here k is in the reciprocal axes of the conventional cell.", "In our tests on crystals of molecules, so narrow a gap in r²SCAN+rVV10 was typically 25 to 40% narrower than HSE06's, which may itself be too narrow."]}, "run_times": {"relaxation_and_ground_state": ["The learned potential PET-MAD, first guess at the structure, which DFT may not use (80 atoms): 29 s on 4 vCPUs (Intel Xeon).", "r²SCAN+rVV10 single point, 2 runs (80 atoms, 18 k-points, spin-polarised): 15 to 19 s each on 16 vCPUs (AMD EPYC).", "r²SCAN+rVV10 relaxation, 5 runs (80 atoms): from 13 s (12 k-points, 7 steps) to 37 s (18 k-points, 12 steps) on 16 vCPUs, summing to 97 s.", "r²SCAN+rVV10 single point with band energies, 2 runs (80 atoms, 18 k-points): 17 s (bands at 37 k-points) and 33 s (bands at 15 k-points) on 16 vCPUs.", "Together these used 50 vCPU-minutes."]}}